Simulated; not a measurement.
{"formula": "Li3NiCoMnO6", "space_group": "C2", "property": "the optical frequencies, with the atoms that move in each", "method": {"name": "lattice dynamics at Γ, starting from the crystal as relaxed in PBE+D3", "program": "our DFT code", "run_in": "PBE+D3", "as_run": ["Our DFT code calculated the vibrations at Γ by perturbation theory in PBE+D3, for the relaxed crystal, in its magnetic order and averaged over that order's domains."], "in_general": "The harmonic frequencies at the zone centre of the primitive cell are calculated in the ground state's own method and magnetic order, for a metal or an insulator. They leave out the longitudinal shift, anharmonicity and the rest of the zone, so they can't show that a crystal is stable. Against 15 or more crystals' measurements, r²SCAN's and HSE06's highest frequency was typically 2 or 3% off, more if soft. Our DFT code gives the force constants, or VASP the forces on displaced atoms, from which our own scripts take them. The scripts impose the crystal's symmetry and the acoustic sum rule, and find the modes.", "caveats": ["The real crystal has Ni, Co and Mn mixed on one site. This is an ordered model of it."]}, "notes": ["Our DFT code calculated the vibrations at Γ by perturbation theory in PBE+D3, for the relaxed crystal, in its magnetic order and averaged over that order's domains."], "structure": {"cell": {"a": 4.943, "b": 8.585, "c": 4.974, "beta": 109.47}, "sites": [["Li", "2a", 0, 0, 0], ["Li", "2a", 0, 0.3294, 0], ["Li", "2a", 0, 0.6706, 0], ["Ni", "2b", 0, 0.1652, 0.5], ["Co", "2b", 0, 0.8327, 0.5], ["Mn", "2b", 0, 0.4997, 0.5], ["O", "4c", 0.2254, 0.6654, 0.7294], ["O", "4c", 0.2476, 0.4902, 0.2737], ["O", "4c", 0.2489, 0.3421, 0.725]], "relaxed_in": "PBE+D3", "starting_structure": "a calculated one from the Materials Project"}, "values": {"lowest_optical_vibration_at_Γ_in_cm⁻¹": 180, "highest_vibration_at_Γ_without_the_longitudinal_shift_in_cm⁻¹": 579}, "notes_on_the_results": {"notes": ["Optical vibrations at Γ in cm⁻¹, each with the element that has the largest share of its kinetic energy: 180 (65% Ni), 220 (87% Li), 233 (91% Li), 251 (37% Mn), 253 (65% Ni), 265 (61% Ni), 299 (28% O), 306 (41% Mn), 317 (79% Li), 336 (78% Li), 347 (88% Li), 373 (46% O), 375 (73% Li), 376 (62% O), 382 (52% O), 389 (79% O), 401 (70% Li), 422 (49% O), 435 (88% O), 437 (87% O), 448 (78% O), 462 (81% O), 469 (89% O), 480 (69% O), 485 (62% O), 492 (98% O), 497 (89% O), 509 (94% O), 520 (75% O), 521 (80% O), 539 (40% O), 541 (99% O), 579 (100% O). In a polar crystal these are the transverse frequencies.", "Each element's frequency in cm⁻¹, if one of its atoms moved in every primitive cell, all in step, with the other atoms held, as a root mean square over sites and directions: Li 347, Ni 244, Co 345, Mn 330 and O 450. The root mean square of all the frequencies at Γ, with the three acoustic ones as zero, is 394 cm⁻¹."]}, "run_times": {"this_calculation": ["Our DFT code, PBE+D3 DFPT Γ-point phonons with their ground state (24 atoms, 120 k-points, spin-polarised): 37 min on 16 vCPUs (AMD EPYC)."]}}